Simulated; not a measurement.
{"material": "WSe₂ on MgAl₂Se₄", "family": "stacked monolayers of unlike semiconductors", "design": {"first": "MgAl2Se4", "second": "WSe2"}, "method": "VASP, version 6.6.1. Each free sheet is relaxed in r²SCAN+rVV10 within its structure type, after a rough relaxation in PBEsol. Its band edges against the vacuum are HSE06's, plus the shift that spin–orbit coupling gives them in r²SCAN. A common cell of the two, strained by up to about 3% and relaxed in r²SCAN+rVV10, gives the binding energy, the spacing, and the dipole that joining makes, which is added to the free sheets' offsets.", "check_against_measurements": {"summary": "No barrier for electrons was scored against a measurement in this family. Five between dichalcogenides of Mo, W or Pt were missed by 0.07 eV on average (Baranowski 2017, Li 2021, Catanzaro 2023, Zhao 2024, Zhang 2025). The one that was found for another sheet, from MoS₂ into BN, is converted from two measurements for holes that disagree (Xing 2020, Huberich 2026), and the calculation is 1.3 eV under their mean. The barrier for holes failed its check, mostly through doubtful measurements that it missed by up to 2.8 eV, as from WSe₂ into SnS₂ (Zribi 2019). It was 0.4 to 0.5 eV too small into BN from three dichalcogenides (Ulstrup 2019, Sushko 2020, Magorrian 2022), and 0.4 too large from MoSe₂ into PbI₂ (Xiao 2020). From WS₂ into GaS it is 0.97 eV, against 0.58 for stoichiometric GaS and 0.92 for a sulphur-poor film (Lu 2021). The least change below is a guess from those misses. No binding energy was checked.", "properties": {"barrier for electrons": {"bar": "unchecked", "least_change_taken_as_resolved": "0.6 eV"}}, "failed": {"barrier for holes": "an error in a change of 1.12 eV, against a bar of 0.35 and 1.07 for predicting no change, mostly through three doubtful measurements among nine"}}, "no_result": "The search for the sheets' spacing did not settle.", "run_times": ["r²SCAN+rVV10 relaxation of a free sheet in VASP, on 8×8 k-points (7 atoms): 272 s on 16 vCPUs (AMD EPYC).", "r²SCAN and HSE06 bands of a free sheet in VASP, on 12×12 k-points (7 atoms): 394 s on 16 vCPUs (AMD EPYC).", "r²SCAN bands of a free sheet with spin–orbit coupling in VASP, on 24×24 k-points (7 atoms): 183 s on 16 vCPUs (AMD EPYC).", "r²SCAN+rVV10 relaxation of a free sheet in VASP, on 10×10 k-points (3 atoms): 314 s on 16 vCPUs (Intel Xeon).", "r²SCAN and HSE06 bands of a free sheet in VASP, on 18×18 k-points (3 atoms): 209 s on 16 vCPUs (Intel Xeon).", "r²SCAN bands of a free sheet with spin–orbit coupling in VASP, on 36×36 k-points (3 atoms): 575 s on 16 vCPUs (AMD EPYC).", "a step, with no result: 3,753 s on 16 vCPUs (AMD EPYC)."]}